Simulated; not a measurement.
{"formula": "SrMg2Bi2", "space_group": "P-3m1", "property": "point defect", "of": {"defect": "interstitial Mg"}, "method": {"name": "HSE06 supercell at one k-point, with the atoms held where r²SCAN+rVV10 left them after a search in PBEsol, and corrected for its size", "program": "VASP 6.6.1, with our DFT code for the band gap and the permittivities, and pydefect 0.10.1 for the correction"}, "notes": ["Charges from +2 to 0 were calculated, in a supercell of 50 atoms whose images lie 11.5 Å apart. There, at one mean-value k-point, away from Γ, VASP relaxed six defect structures with PBEsol, and then, with r²SCAN+rVV10, the best at each charge that the defect held. A relaxation stops, often at its first step in the second functional, once it is predicted to gain under 4 meV more in the first or 8 meV in the second, and that gain is counted. One that runs out of steps may have up to 50 meV left. The size correction (after Kumagai and Oba) uses a static permittivity of 15.0 to 16.3 by axis.", "Only its likeliest places were calculated, so a lower one may have been missed. Only the nearest neighbours are listed, so longer bonds may be left out.", "The remaining notes are on the crystal's structure and ground state.", "The ground state's two gaps alone don't show whether spin–orbit coupling has inverted the bands.", "Without spin–orbit coupling, the gap in r²SCAN+rVV10 of a compound of Pb, Bi or Po can be far wider than the real one, as it is in PbTe and Bi₂Te₃.", "With spin–orbit coupling a gap in r²SCAN+rVV10 is usually too narrow, unless the bands are inverted, so it needn't be nearer the real one than the gap without."], "caution": "Some of these results are doubtful; see the notes after them.", "values": {"host_band_gap_eV": 1.13, "stable_charges": [2, 1, 0], "further_charges_may_be_stable": true, "transition_levels": [{"charges": "+2/+1", "above_valence_band_eV": null, "below_conduction_band_eV": null}, {"charges": "+1/0", "above_valence_band_eV": null, "below_conduction_band_eV": null}]}, "structure": {"cell": {"a": 4.798, "c": 7.936}, "sites": [["Sr", "1a", 0, 0, 0], ["Mg", "2d", "1/3", "2/3", 0.3742], ["Bi", "2d", "1/3", "2/3", 0.7467]], "relaxed_in": "r²SCAN+rVV10", "starting_structure": "a calculated one from the Materials Project"}, "ground_state": {"method": "r²SCAN+rVV10", "program": "our DFT code", "energy_above_hull_meV_per_atom": 0, "magnetic_order": "none"}, "notes_on_the_results": {"notes": ["VASP then ran HSE06 on three of the defect's structures and on the perfect cell, with the atoms held. Those are the states that were stable in r²SCAN or might become so, and the hybrid hasn't tested any other charge. The valence-band top is the perfect cell's highest level, moved by r²SCAN's step from its k-point to the true top, and the gap of 1.1 eV is HSE06's by our DFT code. These values leave out spin–orbit coupling, which narrows the ground state's gap by 0.57 eV.", "A carrier is widely spread in the hybrid. In so small a cell its exchange with itself and the size correction then make its level too deep, so that isn't settled.", "As the Fermi level rises through the gap, the defect's charge goes from +2 to +1, then 0. (+2/+1) isn't settled, and came out 0.54 eV above the valence-band top and 0.59 eV below the conduction-band bottom. (+1/0) isn't settled, and came out 0.80 eV above the valence-band top and 0.32 eV below the conduction-band bottom. No negative state was found to be stable in the gap.", "Counting from the valence-band top, the study from r²SCAN+rVV10's energies, in the same gap, has (+2/+1) at 0.45 eV; (+1/0) at 0.74 eV.", "At a charge of +2, it has 6 Mg at 3.14 Å, 6 Bi at 3.27 to 3.34 Å and 2 Sr at 4.01 to 4.03 Å. At a charge of +1, with one unpaired electron and 33% of the atoms' spin on one Mg, it has 6 Mg at 3.11 Å, 6 Bi at 3.32 to 3.36 Å and 2 Sr at 3.98 Å. At a charge of 0, it has 6 Mg at 3.07 to 3.10 Å, 6 Bi at 3.37 Å and 2 Sr at 3.93 Å.", "At a charge of +1 and 0 a carrier has a wide orbital, which in so small a cell gains up to 0.08 eV too much by exchange with itself, so it may be bound that much less.", "No run was made at a negative charge, since the search stops where PBEsol shows no level of the defect's own for more electrons, so such a state isn't ruled out."], "on_the_method": {"known_error": "This sort of defect wasn't checked systematically, but donors' levels deeper than 0.1 eV were 0.3 eV from measured ones on average, and anion vacancies' 0.5 eV."}}, "run_times": {"this_property": ["Our DFT code, r²SCAN single point, 2 runs (5 atoms): 4 s (75 k-points) and 8 s (288 k-points) on 4 vCPUs (AMD EPYC).", "Our DFT code, r²SCAN single point with band energies, 2 runs (5 atoms, 75 k-points): 6 s (bands at 19 k-points) and 8 s (bands at 68 k-points) on 4 vCPUs (AMD EPYC).", "Our DFT code, HSE06 single point with band energies (5 atoms, 144 k-points, bands at 1 k-point): 36 s on 16 vCPUs (AMD EPYC).", "Our DFT code, r²SCAN single point with band energies (5 atoms, 144 k-points, bands at 4 k-points): 7 s on 4 vCPUs (AMD EPYC).", "Our DFT code, r²SCAN DFPT Γ-point phonons, permittivity and Born charges with their ground state (5 atoms, 196 k-points, 847-point k-mesh for the density and further k-points of its own for the field's response): 48 s on 16 vCPUs (AMD EPYC).", "pydefect, finite-size charge corrections, 8 runs: 2 s each on 4 vCPUs (AMD EPYC), summing to 16 s.", "Its runs, timed or not, include those on the perfect crystal, and the semilocal search for the defect's structures."]}}